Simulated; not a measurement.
{"formula": "LaMn4O(BO3)3", "space_group": "Cm", "property": "surface energy and band edges", "of": {"face": "(1 1 -2)", "terminations": ["LaMn2O5B2 (out of LaMn2O6B2), with MnO2 at 0.33 Å beneath it as cut", "O (out of LaMn2O6B2), with B at 0.79 Å beneath it as cut"]}, "method": {"name": "r²SCAN+U (U = 1.7 eV on Mn) on a slab", "program": "dft"}, "notes": ["The cut isn't flat, but goes round some atoms.", "The cut breaks 15.0 Mn–O (2.16 to 2.56 Å) and 3.3 La–O (2.30 to 2.47 Å) bonds per nm², for the two new faces together.", "The slab's two sides differ, so its energy and stress are their means, and any pair of numbers is in the order of the terminations.", "With a U, the d or f electrons at a face may have several states, and no other was sought.", "The slab is bare and stoichiometric. A learned potential (PET-OMat) chose its cut.", "The remaining notes are on the crystal's structure and ground state.", "In our tests on oxides of divalent Mn or Ni, the gap in r²SCAN with a U was mostly too narrow, by up to 1.8 eV.", "r²SCAN+U can choose the wrong magnetic order, or give one to a crystal that really has none."], "caution": "Some of these results are doubtful; see the notes after them.", "values": {"mean_surface_energy_J_per_m2": null, "ionisation_energy_eV": null, "electron_affinity_eV": null}, "structure": {"cell": {"a": 7.816, "b": 15.512, "c": 3.447, "beta": 100.25}, "sites": [["La", "2a", -0.0022, 0, -0.0017], ["Mn", "4b", 0.1557, 0.3845, 0.3476], ["Mn", "4b", 0.2968, 0.1783, 0.6775], ["B", "2a", 0.3994, 0, 0.7248], ["B", "4b", 0.4762, 0.3011, 0.1058], ["O", "2a", 0.2223, 0, 0.6032], ["O", "2a", 0.799, 0, 0.4152], ["O", "4b", 0.129, 0.1532, 0.1115], ["O", "4b", 0.3212, 0.3353, 0.9133], ["O", "4b", 0.478, 0.2235, 0.2974], ["O", "4b", 0.4852, 0.0776, 0.7835]], "relaxed_in": "r²SCAN+U (U = 1.7 eV on Mn)", "starting_structure": "a calculated one from the Open Quantum Materials Database", "slab": {"atoms": 180, "thickness_A": 17.1, "surface_cell": {"a": 8.68, "b": 13.97, "gamma": 82.1}}}, "ground_state": {"method": "r²SCAN+U", "program": "dft", "energy_above_hull_meV_per_atom": 40, "magnetic_order": "antiferromagnetic"}, "notes_on_the_results": {"notes": ["As cut, the slab has an electric field inside, from a polar cut or from charge that passes between its sides, and it wasn't relaxed. Another termination of this face needn't have one. Such a field tilts a slab's levels, and makes its energy depend on its thickness. So its figures are unreliable, and none is given as a value."], "on_the_method": {"known_error": "None applies, since it gives no value."}}, "run_times": {"this_property": ["The learned potential PET-OMat, first guess at the structure, which DFT may not use (18 atoms): 12 s on 4 vCPUs (Intel Xeon).", "The learned potential PET-OMat, screening and relaxations of candidate slabs, 6 runs: from 8 s (at most 96 atoms) to 10 min (at most 96 atoms, 12 faces) on 16 vCPUs, summing to 21 min.", "r²SCAN+U single point, 26 runs (spin-polarised): from 8 s (18 atoms, 72 k-points) to 22 min (108 atoms, 49 k-points, cell with vacuum) on 16 vCPUs, summing to 2.5 h.", "r²SCAN+U single point, 2 runs (180 atoms, 28 k-points, spin-polarised, cell with vacuum): 12 to 14 min each on 32 vCPUs (AMD EPYC).", "r²SCAN+U relaxation in a fixed cell, 6 runs (spin-polarised, cell with vacuum): from 45 s (36 atoms, 15 k-points, 7 steps) to 23 min (108 atoms, 25 k-points, 10 steps) on 16 vCPUs, summing to 31 min.", "r²SCAN+U single point with band energies, 2 runs (spin-polarised): 8 s (18 atoms, 45 k-points, bands at 1 k-point) and 3.4 min (54 atoms, 18 k-points, bands at 38 k-points, cell with vacuum) on 16 vCPUs.", "HSE06 single point with band energies (18 atoms, 45 k-points, bands at 2 k-points, spin-polarised): 90 s on 16 vCPUs (Intel Xeon).", "HSE06 single point, 2 runs (spin-polarised, cell with vacuum): 2.2 min (36 atoms, 8 k-points) and 8.8 min (72 atoms, 9 k-points) on 16 vCPUs (Intel Xeon).", "Together these used 71 vCPU-hours.", "These runs were for 8 cuts of its faces together."]}}